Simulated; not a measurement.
{"property": "XPS core-level shifts at a defect", "host": "bulk hexagonal BN", "formula": "BN", "space_group": "P6_3/mmc", "defect": "Be on a site of B next to Si on a site of B", "symbol": "Be_B–Si_B(0)", "charge": 0, "series": ["Core-level shifts of Si in bulk hexagonal BN", "Core-level shifts of Be in bulk hexagonal BN", "Core-level shifts of the host's atoms around a guest on a site of B next to Si on a site of B in bulk hexagonal BN"], "method": "Every value is calculated by DFT, and not measured, in the plane-wave PAW program VASP 6.6.1. The cell has 168 sites, on the measured lattice (Wyckoff, Crystal Structures, volume 1, 1963), with one mean-value k-point, a cutoff of 410 eV and the PAW files B_GW, Be_GW, N and Si_GW. The start is the lowest state of this charge in an earlier search of many sites, shapes and spins, in r²SCAN and HSE06. Its relaxation is in the meta-GGA r²SCAN, as a closed shell. That state's bonds, charges and core levels are used to choose at most three atoms, within 5.5 Å of the defect. On that structure, r²SCAN, the screened hybrid HSE06 and the GGA PBEsol give each one's binding energy as the difference of two total energies (ΔSCF), without and with a whole core hole. Its electron leaves the cell, the valence electrons relax, and the atoms and the other core electrons are held. The hole has no spin, and there is no spin–orbit coupling. Such an energy holds a constant of the PAW file, so only its shift is given, from a reference in the same supercell. Our own code aligns each cell with the perfect one by its far atoms' core levels, and takes out the potential of a charged defect's images, as Kumagai and Oba's point charges (Phys. Rev. B 89, 195205) in the crystal's calculated static permittivity. Bader charges are from critic2, with the smooth valence density summed in the whole density's basins, so they can differ from all-electron ones. The warm-ups start from neutral atoms' density, which in a charged cell draws a harmless warning from VASP's mixer (BRMIX).", "definitions": "A positive shift is to a higher binding energy. It's that between two peaks of one sample, with one Fermi level, in the limit of few defects. A defect that moves the Fermi level also moves all the peaks together, which isn't counted. A charged defect's own potential is counted, with no screening by free carriers or by a nearby defect of the other sign. The initial-state part is from the Kohn–Sham core level in the ground state, and the screening part is the rest, which is negative where the electrons screen the hole better than at the reference. The final state is the one that an SCF with a closed shell reached, and there are no satellites, widths or intensities. Few atoms lie beside a dilute defect, so a shift doesn't show that its peak could be seen. A small v is a vacancy.", "lab_check": "This method missed its lab check, whose mark was a mean miss of 25%. On 36 shifts of a host's atom with one or two known bonds changed, r²SCAN's mean miss was 0.63 eV, or 56% of the measured shifts' mean size (59% in HSE06 and 52% in PBEsol). Of the 34 that were measured at 0.3 eV or more, it gave 33 the right sign and 1 almost no shift, but it gave the smaller shift of Si–H in silicon the wrong sign. All are lines of O, C, Si, Ge or As, so no metal's line was checked, and none was measured at a lone defect in a bulk crystal. They are of the same bond at a surface, at an interface or in a film, where its strain, screening and charge differ. Our shift was too large in 13 of the 14 where our defect was charged (mostly O–H), and too small in 15 of the 22 where it was neutral. On 6 shifts between two forms of a guest, mostly in heavily doped or implanted samples, r²SCAN's mean miss was 2.55 eV (89%), with every sign right. Most of that miss is from two shifts in SiO₂ between forms of opposite charge, which it made about 2.5 times too large.", "known_error": "In our tests in r²SCAN, a cell about twice as large moved 35 shifts at 16 charged defects by a mean 0.02 eV (1.5% of their mean size) and at most 0.08, and 12 shifts at 6 neutral ones by a mean 0.04 eV (6%) and at most 0.15, at a deep defect in silicon. A cutoff of 600 eV with harder PAW files for the light elements moved 20 shifts by a mean 0.01 eV (0.7%). Like atoms' core levels in the perfect cells differ by up to 0.04 eV, and mostly by under 0.01, so a shift of under 0.1 eV means little. Searching 61 defects again, with three times the random moves, found a lower state at 7 of their 183 stable charges (4%).", "notes": ["In our tests on a few gas molecules, the frozen core of this PAW file for Si made Si 2p shifts about 10% larger than all-electron ΔSCF's in PySCF with bonds to F or Cl, and about 20% with bonds to O.", "For Be 1s, r²SCAN's initial-state shifts are rough, and so are its screening parts. The whole shifts aren't affected."], "lines": [{"line": "Si 2p", "atom": "Si1", "which": "the defect's own Si", "neighbours_in_r²SCAN": "4 N at 1.62 to 2.01 Å", "Bader_charge_in_r²SCAN_e": 3.04, "against": "the line of Si_B(+1) in the same crystal", "shift_eV": {"r²SCAN": -1.24, "HSE06": -1.24, "PBEsol": -1.2}, "agreement_between_methods": "The three methods agree on the sign. They span 0.04 eV, or 3% of their mean size.", "parts_in_r²SCAN_eV": {"initial_state": -1.24, "screening": 0.0}, "alignment_and_images_included_in_r²SCAN_eV": -0.7, "reference_sites_in_r²SCAN": [{"neighbours": "4 N at 1.66 to 1.96 Å", "Bader_charge_e": 3.06}]}, {"line": "Be 1s", "atom": "Be2", "which": "the defect's own Be", "neighbours_in_r²SCAN": "3 N at 1.54 to 1.56 Å", "Bader_charge_in_r²SCAN_e": 1.66, "against": "the line of Be_B(-1) in the same crystal", "shift_eV": {"r²SCAN": 1.2, "HSE06": 1.21, "PBEsol": 1.18}, "agreement_between_methods": "The three methods agree on the sign. They span 0.03 eV, or 3% of their mean size.", "alignment_and_images_included_in_r²SCAN_eV": 0.77, "reference_sites_in_r²SCAN": [{"neighbours": "3 N at 1.55 Å", "Bader_charge_e": 1.66}]}, {"line": "N 1s", "atom": "N4", "which": "the N whose bonds the defect changes most, or one of several such, which is on or near a site of its own, 1.6 Å from the nearest part of the defect", "neighbours_in_r²SCAN": "1 B at 1.40 Å, 1 Be at 1.56 Å and 1 Si at 1.62 Å", "Bader_charge_in_r²SCAN_e": -2.28, "against": "the line of N in the perfect crystal", "shift_eV": {"r²SCAN": -1.39, "HSE06": -1.4, "PBEsol": -1.32}, "agreement_between_methods": "The three methods agree on the sign. They span 0.08 eV, or 6% of their mean size.", "parts_in_r²SCAN_eV": {"initial_state": -1.35, "screening": -0.04}, "alignment_and_images_included_in_r²SCAN_eV": 0.1, "reference_sites_in_r²SCAN": [{"neighbours": "3 B at 1.45 Å", "Bader_charge_e": -2.22}]}], "structure_in_r²SCAN": {"shape": "One Si lies 0.86 Å from a 3-fold site of B, with 4 N at 1.62 to 2.01 Å. One Be lies on a 3-fold site of B, with 3 N at 1.54 to 1.56 Å. Those two atoms are 2.65 Å apart.", "largest_force_eV_per_Å": 0.03, "triplet_above_the_closed_shell_at_this_structure_and_k_point_eV": 4.77, "nearest_and_most_shifted_atoms": {"columns": "atom, x, y and z (Å from the defect's middle), Bader charge (e), and initial-state shift (eV; B 1s, Be 1s, N 1s and Si 2p) from its own site in the perfect crystal, or for one of the defect's own atoms from its reference", "rows": ["Si1 0.639 -1.105 0.358 +3.04 -1.24", "N3 -0.615 2.619 -0.633 -2.25 -1.81", "N4 0.740 0.474 0.012 -2.28 -1.35", "N5 -1.964 0.274 -0.346 -2.25 -1.50", "N6 2.012 -1.907 -0.154 -2.26 +0.04", "N7 -0.745 -1.901 -0.136 -2.26 -0.05", "N8 0.629 -1.155 2.372 -2.29 +1.83", "B9 -1.865 3.258 -0.582 +2.22 -0.77", "B10 -3.148 1.035 -0.475 +2.22 -0.63", "B11 0.630 3.271 -0.576 +2.22 -0.72", "B12 1.940 1.117 -0.320 +2.23 -0.37", "B13 -1.975 -1.130 -0.332 +2.22 -0.49", "B14 -0.659 -3.316 -0.353 +2.22 +0.20", "B15 3.203 -1.111 -0.359 +2.22 +0.21", "B16 1.926 -3.322 -0.365 +2.22 +0.23", "B17 0.629 0.340 2.669 +2.22 +1.00", "B18 1.914 -1.893 2.692 +2.21 +1.01", "B19 -0.658 -1.893 2.686 +2.21 +0.98"]}, "references": {"Be_B(-1)": "One Be lies on a 3-fold site of B, with 3 N at 1.55 Å.", "Si_B(+1)": "One Si lies 0.85 Å from a 3-fold site of B, with 4 N at 1.66 to 1.96 Å."}, "primitive_cell_Å": ["2.5040 0.0000 0.0000", "-1.2520 2.1685 0.0000", "0.0000 0.0000 6.6610"], "supercell_matrix": [[-2, 3, -1], [-2, 3, 1], [5, 3, -1]], "nearest_image_Å": 12.8}, "run_times": ["r²SCAN relaxation in VASP, with core levels and a triplet's single point, 3 runs (168 atoms): 323 to 524 s each on 16 vCPUs (AMD EPYC, Intel Xeon).", "r²SCAN relaxation of the perfect cell in VASP, with core levels (168 atoms): 107 s on 16 vCPUs (AMD EPYC).", "r²SCAN single point in VASP, and its Bader charges in critic2, 4 runs (168 atoms): 111 to 213 s each on 16 vCPUs (AMD EPYC, Intel Xeon).", "r²SCAN single points without a core hole and with each, in VASP, from a semilocal warm-up, 4 runs (168 atoms): 156 to 498 s each on 16 vCPUs (AMD EPYC).", "HSE06 single point without a core hole, in VASP, from a semilocal warm-up, 4 runs (168 atoms): 444 to 569 s each on 16 vCPUs (AMD EPYC, Intel Xeon).", "HSE06 single point with a core hole, in VASP, from a semilocal warm-up, 6 runs (168 atoms): 435 to 585 s each on 16 vCPUs (AMD EPYC).", "PBEsol single points without a core hole and with each, in VASP, from a semilocal warm-up, 4 runs (168 atoms): 121 to 148 s each on 16 vCPUs (AMD EPYC, Intel Xeon).", "PBEsol single point without a core hole, in VASP, from a semilocal warm-up (168 atoms): 57 s on 16 vCPUs (AMD EPYC)."]}